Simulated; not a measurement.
{"formula": "Mg2Pt3Ge2", "space_group": "R3m", "property": "orbital make-up of the electronic states", "method": {"name": "r²SCAN, with Löwdin's projections of the states", "program": "our DFT code", "known_error": "In our tests on 61 crystals, our DFT code and VASP agreed within 0.05 eV on a centre and 1 point on a share nine times in ten, but another choice of orbitals often changes a share by 10 to 60% of itself, and typically moves a centre by 0.1 eV, or by 0.3 for an early metal's d and 0.7 for a metal's p."}, "notes": ["Our DFT code projects the states on free atoms' orbitals, made orthogonal by Löwdin's method, and our own script averages over energy, so counts and shares are approximate.", "A shell's centre is the mean energy of the middle 80% of its filled states, over all its element's atoms, and its marks are the means around their 10% and 90% points. Its count includes its share of the bonds, so a formally empty shell has one too.", "Energies are from the Fermi level, and states are counted down to −12 eV, or −17 for Ge 4s and Ge 4p. A shell may have gaps between its marks, so its centre is a mean and needn't be a level. Weight in a distant band can pull a mark far out, and the centre too.", "Densities of states are of both spins, and are converged to about 5%, except beside narrow peaks and in dips. Those at the Fermi level are averaged over about 0.1 eV, so beside a steep edge they take in its tail.", "The rest of the states lies in shells that aren't named, such as most elements' outer s, or in no orbital, as between the atoms. Most metals' empty p shells aren't projected on, so their neighbours' counts and shares take in part of that weight.", "These states are calculated without spin–orbit coupling, which would split Pt 5d."], "values": {"filled_shells": {"Pt 5d": {"electrons_per_atom": 9.2, "centre_eV": -3.96, "lower_mark_eV": -5.9, "upper_mark_eV": -2.1}, "Ge 4s": {"electrons_per_atom": 1.6, "centre_eV": -9.18, "lower_mark_eV": -11.2, "upper_mark_eV": -2.0}, "Ge 4p": {"electrons_per_atom": 3.1, "centre_eV": -4.32, "lower_mark_eV": -7.0, "upper_mark_eV": -1.0}}, "states_at_the_fermi_level_per_eV_per_atom": 0.61, "mean_states_per_eV_per_atom_in_ranges_from_the_fermi_level": {"−1.5 to 0 eV": 0.3, "−0.3 to 0 eV": 0.41, "0 to 0.3 eV": 0.43, "0 to 1.5 eV": 0.33}, "shares_at_the_fermi_level_percent": {"Pt 5d": 41, "Ge 4p": 30, "Ge 4s": 11, "the rest": 18}, "states_at_the_fermi_level_per_eV_per_atom_of_its_element": {"Pt 5d": 0.59, "Ge 4s": 0.23, "Ge 4p": 0.65}}, "structure": {"cell": {"a": 4.376, "c": 21.038}, "sites": [["Mg", "3a", 0, 0, 0], ["Mg", "3a", 0, 0, 0.4846], ["Pt", "3a", 0, 0, 0.1229], ["Pt", "3a", 0, 0, 0.6171], ["Pt", "3a", 0, 0, 0.8701], ["Ge", "3a", 0, 0, 0.2486], ["Ge", "3a", 0, 0, 0.7414]], "relaxed_in": "r²SCAN", "starting_structure": "a calculated one from the Open Quantum Materials Database"}, "ground_state": {"method": "r²SCAN", "program": "our DFT code", "energy_above_hull_meV_per_atom": 118, "magnetic_order": "none"}, "notes_on_the_results": {"notes": ["Within 1.5 eV of the Fermi level the density of states, per eV and atom and averaged over about 0.1 eV, is highest (0.61) at the Fermi level. It stays above half of that from −0.18 to +0.97 eV. Within 1.5 eV of the Fermi level it is lowest (0.17) at −0.40 eV."]}, "run_times": {"this_property": ["Our DFT code, r²SCAN single point with density of states (7 atoms, 10×10×10 k-mesh, 18×18×18 k-mesh for the density of states): 39 s on 16 vCPUs (AMD EPYC)."]}}